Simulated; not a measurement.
{"formula": "Cs2Mo3O9(SeO3)", "space_group": "P6_3", "property": "band gap under pressure", "method": {"name": "r²SCAN, from cells of slightly less and more volume with the shape and atoms relaxed, at 0 K", "program": "dft", "known_error": "In our tests of r²SCAN on nine mostly stiff crystals without moments, the gap's dE/d ln V was on average 1.0 eV from the measured one and its dE/dP 7 meV per GPa, though a soft crystal's error per GPa can be many times that."}, "notes": ["The remaining notes are on the crystal's structure and ground state.", "The gap in r²SCAN is typically 20 to 30% too narrow, by our tests."], "caution": "Some of these results are doubtful; see the notes after them.", "values": {"gap_slope_with_pressure_meV_per_GPa": -12.0, "gap_slope_with_log_volume_eV": 0.43, "least_direct_gap_slope_with_log_volume_eV": 0.42, "hydrostatic_bulk_modulus_GPa": 36.0}, "structure": {"cell": {"a": 7.328, "c": 12.542}, "sites": [["Cs", "2b", "1/3", "2/3", 0], ["Cs", "2b", "1/3", "2/3", 0.3682], ["Mo", "6c", 0.1353, 0.3389, 0.7019], ["Se", "2a", 0, 0, 0.4245], ["O", "6c", 0.089, 0.5471, 0.745], ["O", "6c", 0.1166, 0.8716, 0.8671], ["O", "6c", 0.1231, 0.2516, 0.1914], ["O", "6c", 0.2, 0.3991, 0.5705]], "relaxed_in": "r²SCAN", "starting_structure": "a calculated one from the Materials Project"}, "ground_state": {"method": "r²SCAN", "program": "dft", "energy_above_hull_meV_per_atom": 0, "band_gap_eV": 2.89, "magnetic_order": "none"}, "notes_on_the_results": {"notes": ["With 2% less and more volume (steps of 0.02 in ln V), and the shape and atoms relaxed, the pressure changes by +0.77 and −0.67 GPa, which is a bulk modulus of 36.0 GPa. Each 1% of volume changes a by 0.10% and c by 0.79%.", "The r²SCAN gap changes by −8 meV when squeezed and by +9 meV when stretched, so dE/d ln V is 0.43 eV and dE/dP is −12.0 meV per GPa.", "The gap stays direct, so the least direct gap has nearly the same slope.", "A slope of under 1 eV in the volume is within the method's error, so even its sign is unsure."]}, "run_times": {"this_property": ["r²SCAN relaxation in a fixed cell, 5 runs (36 atoms, 75 k-points): from 27 s (4 steps) to 50 s (7 steps) on 16 vCPUs (AMD EPYC), summing to 3.1 min.", "r²SCAN single point with band energies, 3 runs (36 atoms, bands at 29 k-points): from 24 s (18 k-points) to 27 s (32 k-points) on 16 vCPUs (AMD EPYC), summing to 77 s.", "Together these used 70 vCPU-minutes."]}}